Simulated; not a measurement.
{"formula": "C14H12N2O3", "space_group": "P-1", "property": "refractive index and optical absorption", "method": {"name": "r²SCAN+rVV10 by independent particles, moved to HSE06's gap, without excitons, local fields, phonons or spin–orbit coupling", "program": "dft", "known_error": "In our tests on three crystals of molecules or rare-gas atoms the refractive index was 6 to 9% too high, partly because their relaxed cells are denser than the measured ones."}, "notes": ["Local fields, which are strong in a molecule or a molecular ion, would lower the index most along its bonds, and can halve the birefringence, though they hardly changed a carbonate's.", "The onsets rest on HSE06's gap, which is too narrow in such crystals, and leave out excitons, which lower a real edge and so take back much of that error, or reverse it. In our two tests, that gap lay 0.3 and 0.4 eV above the measured edge of absorption.", "Coordinates of k are in the reciprocal axes of the conventional cell.", "The remaining notes are on the crystal's structure and ground state.", "In a crystal of molecules, the gap in r²SCAN+rVV10 was typically 35 to 45% narrower than by G₀W₀ in our tests."], "structure": {"cell": {"a": 5.703, "b": 7.66, "c": 13.351, "alpha": 90.18, "beta": 100.6, "gamma": 108.01}, "sites": [["C", "2i", -0.0013, 0.2224, 0.4833], ["C", "2i", 0.0162, 0.3255, 0.5802], ["C", "2i", 0.042, 0.4974, 0.7674], ["C", "2i", 0.0466, 0.5962, 0.8646], ["C", "2i", 0.1881, 0.6158, 0.2871], ["C", "2i", 0.2014, 0.7044, 0.3794], ["C", "2i", 0.2296, 0.8564, 0.0512], ["C", "2i", 0.2273, 0.1629, 0.3637], ["C", "2i", 0.2449, 0.4445, 0.6326], ["C", "2i", 0.2591, 0.5274, 0.7271], ["C", "2i", 0.3207, 0.1567, 0.8424], ["C", "2i", 0.3431, 0.7287, 0.0258], ["C", "2i", 0.3572, 0.9841, 0.1321], ["C", "2i", 0.4119, 0.02, 0.8136], ["H", "2i", 0.049, 0.8536, 0.0077], ["H", "2i", 0.0893, 0.0267, 0.3568], ["H", "2i", 0.1875, 0.237, 0.2963], ["H", "2i", 0.1441, 0.1686, 0.801], ["H", "2i", 0.2754, 0.0872, 0.1514], ["H", "2i", 0.3547, 0.6359, 0.2549], ["H", "2i", 0.3457, 0.5161, 0.9321], ["H", "2i", 0.3781, 0.7978, 0.4205], ["H", "2i", 0.3082, 0.9246, 0.7488], ["H", "2i", 0.411, 0.4702, 0.5995], ["H", "2i", 0.4167, 0.1535, 0.3747], ["H", "2i", 0.4387, 0.6146, 0.7694], ["O", "2i", 0.1183, 0.335, 0.1284], ["O", "2i", 0.1928, 0.8909, 0.5619], ["O", "2i", 0.2194, 0.2647, 0.4532], ["N", "2i", 0.2486, 0.6067, 0.9399], ["N", "2i", 0.4394, 0.2813, 0.9202]], "relaxed_in": "r²SCAN+rVV10", "starting_structure": "a measured one from the Crystallography Open Database"}, "values": {"refractive_index_at_long_wavelengths": 1.84, "electronic_permittivity": 3.38, "refractive_index_at_589_nm": 1.9, "refractive_index_at_589_nm_by_polarisation": {"at 37° from b": 1.61, "at 8° from a": 1.92, "at 40° from c": 2.13}, "birefringence_at_long_wavelengths": 0.448, "birefringence_at_589_nm": 0.527, "abbe_number": 17, "onset_of_direct_absorption_at_1_per_μm_eV": 3.71, "onset_above_band_gap_eV": 0.01, "onset_of_direct_absorption_at_10_per_μm_eV": 3.85, "direct_absorption_at_589_nm_per_μm": 0, "efficiency_of_an_ideal_solar_cell_0.5_μm_thick_by_direct_absorption_percent": 0.5}, "ground_state": {"method": "r²SCAN+rVV10", "program": "dft", "energy_above_hull_meV_per_atom": 198, "magnetic_order": "none"}, "notes_on_the_results": {"notes": ["Every transition is moved up by 0.73 eV, which makes the least direct gap 3.70 eV, as in HSE06. That is also its band gap.", "The transition across r²SCAN+rVV10's least direct gap, at the zone-boundary point k = (0.5, −0.5, 0), is forbidden or nearly so: its Kane energy 2|p|²/m is under 0.01 eV. The first transition at that point whose mean Kane energy is 1 eV or more lies 0.22 eV higher.", "Some polarisation reaches 1 per μm at 3.70 eV, and at 4.57 eV all of them do, a spread of 0.86 eV. The first polarisation lies at 43° from c and the last at 38° from b, 72° apart.", "Up to 11 eV, the mean ε₂, smoothed by 0.1 eV, has peaks of 2.0 at 4.0 eV, 4.4 at 4.9 eV, 4.2 at 6.4 eV and 1.2 at 8.3 eV.", "The remaining notes are on the crystal's structure and ground state.", "Its volume ends 5% smaller than in the measured structure from which it began. The calculation leaves out thermal and zero-point expansion."]}, "run_times": {"this_property": ["HSE06 single point with band energies (62 atoms, 24 k-points, bands at 5 k-points): 41 s on 32 vCPUs (Intel Xeon).", "r²SCAN+rVV10 single point with independent-particle optics (62 atoms, 30 k-points, 235 bands, k·p interpolation between the k-points): 65 s on 16 vCPUs (Intel Xeon).", "r²SCAN+rVV10 single point with independent-particle optics (62 atoms, 30 k-points, 1 k-point for the optics, 84 empty bands): 42 s on 16 vCPUs (Intel Xeon).", "Together these used 50 vCPU-minutes."]}}